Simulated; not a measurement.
{"formula": "Mg3Ir2PtIn3", "space_group": "P-62m", "property": "electric field gradients and quadrupole couplings", "method": {"name": "r²SCAN", "program": "dft", "known_error": "These runs use's own PAW data, which differ from the ground state's."}, "notes": ["The gradients are for atoms at rest. Vzz is the tensor's principal value of largest size. A coupling is the size of eQVzz/h, for the isotope's tabulated quadrupole moment Q (Stone, IAEA, INDC(NDS)-0833, 2021).", "Spin–orbit coupling is left out, which can move the gradients at and beside Ir, Pt and In. In our tests it moved some heavy elements' by next to nothing, and Bi's in Bi₂Se₃ by over half.", "We haven't compared a gradient at Pt with measurement, so the known error doesn't cover it."], "caution": "Some of these results are doubtful; see the notes after them.", "structure": {"cell": {"a": 7.597, "c": 3.185}, "sites": [["Mg", "3f", 0.2785, 0, 0], ["Ir", "2c", "1/3", "2/3", 0], ["Pt", "1b", 0, 0, 0.5], ["In", "3g", 0.6173, 0, 0.5]], "relaxed_in": "r²SCAN", "starting_structure": "a calculated one from the Alexandria database"}, "values": {"sites": {"Mg": {"Vzz_1e21_V_per_m2": -1.33, "asymmetry": 0.69, "isotope": "25Mg", "quadrupole_coupling_size_MHz": 6.39, "highest_NQR_line_MHz": 1.78}, "Ir": {"Vzz_1e21_V_per_m2": 7.71, "asymmetry": 0.0, "Vzz_axis": "along c", "isotope": "191Ir", "quadrupole_coupling_size_MHz": 152, "highest_NQR_line_MHz": 76.1}, "Pt": {"Vzz_1e21_V_per_m2": 11.3, "asymmetry": 0.0}, "In": {"Vzz_1e21_V_per_m2": -7.24, "asymmetry": 0.47, "isotope": "115In", "quadrupole_coupling_size_MHz": 135, "highest_NQR_line_MHz": 22.1}}}, "ground_state": {"method": "r²SCAN", "program": "dft", "energy_above_hull_meV_per_atom": 82, "magnetic_order": "none"}, "notes_on_the_results": {"notes": ["By Löwdin's projections in the DFT code, Ir's d orbitals hold 8.38 electrons, and dxy + dx²−y² − (dxz + dyz)/2 − dz² is +0.25, with z along the axis of Vzz. These counts move charge from anions to cations, so they compare only between sites with like neighbours, and to about 0.03 electron. A positive imbalance makes Vzz more positive, but uneven p orbitals, which aren't counted, often outweigh it.", "The gradient at Pt is what is left of large parts that cancel.", "The gradient at Ir is less sure than the known error says.", "At Mg, Pt and In, a coarser mesh of k-points may change the gradient by up to a quarter, or by 0.04 × 10²¹ V/m² where it is small."]}, "run_times": {"this_property": ["r²SCAN single point with electric field gradients (9 atoms, 3,146 k-points): 2.8 min on 4 vCPUs (Intel Xeon).", "r²SCAN single point with electric field gradients on a coarser k-mesh as a check (9 atoms, 1,620 k-points): 70 s on 4 vCPUs (Intel Xeon).", "r²SCAN single point (9 atoms, 784 k-points): 33 s on 4 vCPUs (AMD EPYC).", "Together these used 18 vCPU-minutes."]}}